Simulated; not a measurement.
{"formula": "SnB4S7", "space_group": "Pmn2_1", "property": "electric field gradients and quadrupole couplings", "method": {"name": "r²SCAN", "program": "dft", "known_error": "In our tests on 74 crystals, 83 quadrupole couplings of various elements lay typically 10% from the measured ones, and within 25% four times in five, though small ones can be far off."}, "notes": ["The gradients are for atoms at rest. Vzz is the tensor's principal value of largest size. A coupling is the size of eQVzz/h, for the isotope's tabulated quadrupole moment Q (Stone, IAEA, INDC(NDS)-0833, 2021). A site's number counts its element's sites in the structure's order.", "Spin–orbit coupling is left out, which can move the gradients at and beside Sn. In our tests it moved some heavy elements' by next to nothing, and Bi's in Bi₂Se₃ by over half.", "The remaining notes are on the crystal's structure and ground state.", "The gap in r²SCAN is typically 20 to 30% too narrow, by our tests."], "caution": "Some of these results are doubtful; see the notes after them.", "values": {"sites": {"Sn": {"Vzz_1e21_V_per_m2": -9.63, "asymmetry": 0.28}, "B1": {"Vzz_1e21_V_per_m2": -0.41, "asymmetry": 0.9, "Vzz_axis": "at 20° to its shortest bond (to S)", "isotope": "11B", "quadrupole_coupling_size_MHz": 0.406, "highest_NQR_line_MHz": 0.229}, "B2": {"Vzz_1e21_V_per_m2": 0.66, "asymmetry": 0.98, "isotope": "11B", "quadrupole_coupling_size_MHz": 0.649, "highest_NQR_line_MHz": 0.373}, "S1": {"Vzz_1e21_V_per_m2": 11.2, "asymmetry": 0.8, "isotope": "33S", "quadrupole_coupling_size_MHz": 18.8, "highest_NQR_line_MHz": 10.3}, "S2": {"Vzz_1e21_V_per_m2": 11.5, "asymmetry": 0.87, "isotope": "33S", "quadrupole_coupling_size_MHz": 19.4, "highest_NQR_line_MHz": 10.8}, "S3": {"Vzz_1e21_V_per_m2": 11.9, "asymmetry": 0.81, "isotope": "33S", "quadrupole_coupling_size_MHz": 20.0, "highest_NQR_line_MHz": 11.0}, "S4": {"Vzz_1e21_V_per_m2": -15.7, "asymmetry": 0.08, "isotope": "33S", "quadrupole_coupling_size_MHz": 26.4, "highest_NQR_line_MHz": 13.2}}}, "structure": {"cell": {"a": 13.356, "b": 5.501, "c": 5.325}, "sites": [["Sn", "2a", 0, 0.1235, 0], ["B", "4b", 0.1255, 0.6625, 0.2737], ["B", "4b", 0.2485, 0.1706, 0.2945], ["S", "2a", 0, 0.811, 0.389], ["S", "4b", 0.1277, 0.3321, 0.3819], ["S", "4b", 0.1281, 0.7093, 0.9174], ["S", "4b", 0.2388, 0.8371, 0.4178]], "relaxed_in": "r²SCAN", "starting_structure": "a calculated one from the Alexandria database"}, "ground_state": {"method": "r²SCAN", "program": "dft", "energy_above_hull_meV_per_atom": 10, "magnetic_order": "none"}, "notes_on_the_results": {"notes": ["By Löwdin's projections, B1's p orbital along the axis of Vzz holds 0.81 electrons, and the two across it 0.77 each on average; B2's p orbital along the axis of Vzz holds 0.74 electrons, and the two across it 0.80 each on average. These counts move charge from anions to cations, so they compare only between sites with like neighbours, and to about 0.03 electron. So small an imbalance says little about the gradient.", "Where the asymmetry is near 1, Vzz's sign and axis say little."]}, "run_times": {"this_property": ["r²SCAN single point with electric field gradients (24 atoms, 100 k-points): 17 s on 16 vCPUs (Intel Xeon).", "r²SCAN single point (24 atoms, 100 k-points): 17 s on 16 vCPUs (AMD EPYC).", "Together these used 9.1 vCPU-minutes."]}}